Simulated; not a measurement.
{"formula": "SrPt2SnSi", "space_group": "P4/nmm", "property": "plasma frequency and Fermi velocity", "method": {"name": "r²SCAN", "program": "The DFT code and BoltzTraP2 26.3.1", "known_error": "In our tests on 28 metals, its plasma frequencies missed the measured ones by 13% in the median and were mostly too high, most of all in the magnets Fe and FeSn, at 1.7 and 2.6 times the measured."}, "notes": ["BoltzTraP2 interpolated the bands from 252 irreducible k-points. The sums over the Fermi surface are at 300 K, without spin–orbit coupling. The plasma frequency is Drude's, unscreened. All electrons are taken to have one mean free path λ, which isn't calculated. Correlations that make electrons heavier are left out."], "values": {"plasma_frequency_eV": 4.81, "rms_fermi_velocity_1e5_m_per_s": 6.57, "resistivity_times_mean_free_path_1e-16_ohm_m2": 14.7, "lowest_plasma_frequency_eV": 3.2, "highest_plasma_frequency_eV": 5.44, "resistivity_times_mean_free_path_along_best_axis_1e-16_ohm_m2": 11.2, "resistivity_times_mean_free_path_along_worst_axis_1e-16_ohm_m2": 38.9}, "structure": {"origin_choice": 2, "cell": {"a": 4.451, "c": 10.327}, "sites": [["Sr", "2c", 0.25, 0.25, 0.2369], ["Pt", "2a", 0.75, 0.25, 0], ["Pt", "2c", 0.25, 0.25, 0.6601], ["Sn", "2b", 0.75, 0.25, 0.5], ["Si", "2c", 0.25, 0.25, 0.89]], "relaxed_in": "r²SCAN", "starting_structure": "a calculated one from the Open Quantum Materials Database"}, "ground_state": {"method": "r²SCAN", "program": "dft", "energy_above_hull_meV_per_atom": 4, "magnetic_order": "none"}, "notes_on_the_results": {"notes": ["The plasma frequency is 5.44 eV in the ab plane and 3.20 along c, with a root mean square of 4.81. On their own k-mesh, these sums have 0.42 states per eV and atom at the Fermi level.", "The resistivity times λ is 11.2 × 10⁻¹⁶ Ω m² in the ab plane and 38.9 along c, with a harmonic mean of 14.7."]}, "run_times": {"this_property": ["r²SCAN single point with band energies (10 atoms, 256 k-points, bands at 50 k-points): 19 s on 4 vCPUs (AMD EPYC).", "r²SCAN single point with band energies, 4 runs (10 atoms, 256 k-points): from 7 s (bands at 105 k-points) to 20 s (bands at 320 k-points) on 16 vCPUs (AMD EPYC), summing to 49 s.", "BoltzTraP2, band interpolation and Boltzmann transport, 3 runs (10 atoms): from 6 s (8 bands, 50 irreducible k-points) to 8 s (7 bands, 105 irreducible k-points) on 4 vCPUs (AMD EPYC), summing to 21 s.", "Together these used 16 vCPU-minutes."]}}